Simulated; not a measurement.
{"series": "Exchange of hydroxide, oxide or water for HF, to give Cr(VI) with n × fluoride, at a net charge of 0", "what_changes": "the number of ligands, n", "about": "These values are gathered from the members' own records, and the series may have further members that aren't given here. A pair of members is compared in the methods that have both. The methods disagree on it if two put it in opposite orders, each by more than any stated margin, and it's otherwise too close to tell if one is within that margin. Signs are counted likewise. A percentage is null where the mean size is within the margin. Agreement between methods doesn't show that they're right.", "quantities": [{"quantity": "log₁₀ K of exchange, with no outer waters", "methods_and_checks": ["Single points in def2-TZVPD and SMD water, with any CCSD(T) in a local approximation (DLPNO) and near its basis limit, on B3LYP-D4's structures and vibrations of the lowest forms that a learned potential proposed, at 25 °C. Each species' form was chosen by ωB97M-V, allowing for outer waters, and so needn't be its lowest without them, or in another method. We found too few measured constants of this sort to check it. As a rough guide, this is the check of our binding constants. Against 553 binding constants that were measured, or follow from measured constants, ωB97M-V's values with no outer waters were 9.3 powers of ten off on average (185% of their mean size), with a mean error of +9.3.", "The local approximation can err more for a metal's oxo ions than for other species. On seven such reactions it was within 0.04 eV of canonical CCSD(T) for four, and off by 1.0, 2.2 and 2.3 powers of ten for the rest, the last being for HMnO₄'s pKa with no outer waters, which it puts at −2.0 against the canonical −4.3 (about 50% off)."], "members": [{"member": "n = 1", "note": "[CrO₂(OH)₂] + HF ⇌ [CrO₂F(OH)] + H₂O. Its record lists a doubt.", "ωB97M-V": 1.5, "PBE0-D3(BJ)": 1.0, "r²SCAN-D4": 1.6, "LC-ωPBE-D3(BJ)": 2.1, "CCSD(T)": 1.0}, {"member": "n = 2", "note": "[CrO₂F(OH)] + HF ⇌ [CrO₂F₂] + H₂O. Its record lists a doubt.", "ωB97M-V": -1.8, "PBE0-D3(BJ)": -2.3, "r²SCAN-D4": -1.6, "LC-ωPBE-D3(BJ)": -1.0, "CCSD(T)": -2.4}, {"member": "n = 5", "note": "[CrOF₄(H₂O)] + HF ⇌ [CrF₅(OH)] + H₂O. Its record lists a doubt.", "ωB97M-V": -39.8, "PBE0-D3(BJ)": -35.8, "r²SCAN-D4": -28.8, "LC-ωPBE-D3(BJ)": -40.3, "CCSD(T)": -47.2}], "agreement": {"margin": 0.5, "all methods": {"on_each_member's_sign": {"agree": 3, "disagree": 0}, "on_each_pair's_order": {"agree": 3, "disagree": 0}}, "PBE0-D3(BJ) against ωB97M-V": {"on_each_member's_sign": {"agree": 3, "disagree": 0}, "on_each_pair's_order": {"agree": 3, "disagree": 0}, "mean_difference": 1.0, "mean_absolute_difference_as_percent_of_the_mean_size": 11.6, "mean_absolute_difference_in_changes_between_members_as_percent_of_their_mean_size": 10.9}, "r²SCAN-D4 against ωB97M-V": {"on_each_member's_sign": {"agree": 3, "disagree": 0}, "on_each_pair's_order": {"agree": 3, "disagree": 0}, "mean_difference": 3.77, "mean_absolute_difference_as_percent_of_the_mean_size": 26.2, "mean_absolute_difference_in_changes_between_members_as_percent_of_their_mean_size": 26.4}, "LC-ωPBE-D3(BJ) against ωB97M-V": {"on_each_member's_sign": {"agree": 3, "disagree": 0}, "on_each_pair's_order": {"agree": 3, "disagree": 0}, "mean_difference": 0.3, "mean_absolute_difference_as_percent_of_the_mean_size": 4.4, "mean_absolute_difference_in_changes_between_members_as_percent_of_their_mean_size": 3.1}, "CCSD(T) against ωB97M-V": {"on_each_member's_sign": {"agree": 3, "disagree": 0}, "on_each_pair's_order": {"agree": 3, "disagree": 0}, "mean_difference": -2.83, "mean_absolute_difference_as_percent_of_the_mean_size": 19.7, "mean_absolute_difference_in_changes_between_members_as_percent_of_their_mean_size": 16.7}}}, {"quantity": "the product's shortest bond from the centre to that ligand, in Å", "methods_and_checks": ["B3LYP-D4 in C-PCM water, with no outer waters. Each species' form was chosen by ωB97M-V, allowing for outer waters, and so needn't be its lowest without them, or in another method."], "members": [{"member": "n = 1", "note": "In [CrO₂F(OH)].", "B3LYP-D4": 1.74}, {"member": "n = 2", "note": "In [CrO₂F₂].", "B3LYP-D4": 1.721}, {"member": "n = 5", "note": "In [CrF₅(OH)].", "B3LYP-D4": 1.739}]}]}